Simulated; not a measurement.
{"formula": "La2YScS6", "space_group": "P2_1/c", "property": "orbital make-up of the electronic states", "method": {"name": "r²SCAN, with Löwdin's projections of the states", "program": "our DFT code", "known_error": "In our tests on 61 crystals, our DFT code and VASP agreed within 0.05 eV on a centre and 1 point on a share nine times in ten, but another choice of orbitals often changes a share by 10 to 60% of itself, and typically moves a centre by 0.1 eV, or by 0.3 for an early metal's d and 0.7 for a metal's p."}, "notes": ["Our DFT code projects the states on free atoms' orbitals, made orthogonal by Löwdin's method, and our own script averages over energy, so counts and shares are approximate.", "A shell's centre is the mean energy of the middle 80% of its filled states, over all its element's atoms, and its marks are the means around their 10% and 90% points. Its count includes its share of the bonds, so a formally empty shell has one too.", "The shares of the highest filled and the lowest empty state are means over any states that are degenerate with them. Those within 0.3 eV can differ, since a flatter band nearby can outweigh that state.", "The rest of the states lies in shells that aren't named, such as most elements' outer s, or in no orbital, as between the atoms. Most metals' empty p shells aren't projected on, so their neighbours' counts and shares take in part of that weight.", "The d shells of La, Y and Sc are wide enough to take in part of the neighbours' states, so their weight in the filled states can be too high.", "The f shell of La is empty in the free atom, so its count is mixed in from other states, and its weight in the filled states depends much on the projection.", "r²SCAN puts the empty f levels of La too low, so their share of the lowest empty states can be too high.", "The remaining notes are on the crystal's structure and ground state.", "The gap in r²SCAN is typically 20 to 30% too narrow, by our tests."], "values": {"filled_shells": {"La 5d": {"electrons_per_atom": 1.7, "centre_eV": null, "lower_mark_eV": null, "upper_mark_eV": -1.0}, "La 4f": {"electrons_per_atom": 0.2, "centre_eV": -1.4, "lower_mark_eV": -4.7, "upper_mark_eV": -0.6}, "Y 4d": {"electrons_per_atom": 1.8, "centre_eV": null, "lower_mark_eV": null, "upper_mark_eV": -1.1}, "Sc 3d": {"electrons_per_atom": 1.6, "centre_eV": null, "lower_mark_eV": null, "upper_mark_eV": -1.2}, "S 3p": {"electrons_per_atom": 4.8, "centre_eV": -1.88, "lower_mark_eV": -3.2, "upper_mark_eV": -0.7}}, "shares_within_0.3_eV_of_the_valence_band_top_percent": {"S 3p": 92, "La 5d": 2, "La 4f": 2, "Y 4d": 1, "Sc 3d": 1, "the rest": 2}, "shares_within_0.3_eV_of_the_conduction_band_bottom_percent": {"Sc 3d": 41, "La 5d": 17, "La 4f": 17, "Y 4d": 14, "S 3p": 5, "the rest": 5}, "shares_of_the_highest_filled_state_percent": {"S 3p": 96, "La 5d": 2, "the rest": 2}, "shares_of_the_lowest_empty_state_percent": {"Sc 3d": 43, "Y 4d": 22, "La 4f": 20, "La 5d": 6, "S 3p": 4, "the rest": 4}}, "structure": {"cell": {"a": 6.696, "b": 7.32, "c": 11.844, "beta": 123.84}, "sites": [["La", "4e", 0.2849, 0.0918, 0.7512], ["Y", "2a", 0, 0, 0], ["Sc", "2d", 0.5, 0, 0.5], ["S", "4e", 0.1272, 0.0435, 0.2576], ["S", "4e", 0.2519, 0.6831, 0.0639], ["S", "4e", 0.3914, 0.1943, 0.0655]], "relaxed_in": "r²SCAN", "starting_structure": "a calculated one from the Alexandria database"}, "ground_state": {"method": "r²SCAN", "program": "our DFT code", "energy_above_hull_meV_per_atom": 12, "magnetic_order": "none"}, "notes_on_the_results": {"notes": ["Part of La 5d lies far down, among the s bands, which pull its lower mark down to −11.5 eV, and can pull its centre too, which comes out at −3.16 eV, so neither is given as a value.", "Part of Y 4d lies far down, among the s bands, which pull its lower mark down to −11.5 eV, and can pull its centre too, which comes out at −3.45 eV, so neither is given as a value.", "Part of Sc 3d lies far down, among the s bands, which pull its lower mark down to −8.9 eV, and can pull its centre too, which comes out at −2.63 eV, so neither is given as a value.", "Energies are from the valence-band top, and states are counted down to −12 eV, or −17 for La 5d, Y 4d, Sc 3d and S 3p. A shell may have gaps between its marks, so its centre is a mean and needn't be a level. Weight in a distant band can pull a mark far out, and the centre too."]}, "run_times": {"this_property": ["Our DFT code, r²SCAN single point with density of states (20 atoms, 48 k-points, 432-point k-mesh for the density of states): 51 s on 16 vCPUs (AMD EPYC)."]}}